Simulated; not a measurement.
{"series": "Core levels of the products of the adsorption of SiCl4 on Ru(0001)", "what_changes": "how the surface is ended", "about": "These values are gathered from the members' own records, and the series may have further members that aren't given here. A pair of members is compared in the methods that have both. The methods disagree on it if two put it in opposite orders, each by more than any stated margin, and it's otherwise too close to tell if one is within that margin. Signs are counted likewise. A percentage is null where the mean size is within the margin. Agreement between methods doesn't show that they're right.", "quantities": [{"quantity": "Si 2p3/2 binding energy from the Fermi level, in eV", "methods_and_checks": ["Plane-wave PAW DFT in VASP 6.6.1, as the difference of total energies with and without a core hole, corrected on a surface for the hole's periodic images. Each functional takes the same structure, which r²SCAN+rVV10 in our DFT code relaxed, mostly from a learned potential's proposal. Each element's binding energies are tied to one measured line, so the functionals' agreement on their size shows little, and it's their changes between members that test them. The runs have a frozen core, and on our test molecules r²SCAN's 2p shifts of Al, Si, P and S were on average 6 to 7% larger than all-electron PySCF's, by up to 0.6 eV, and some metals' were off by as large a share or more. A small shift whose initial- and final-state parts nearly cancel can be off by a larger one. A member with unlike atoms of an element gives the sort that its note names. Unless the quantity names an element, that atom can be of another element from one member to the next, as the one that binds comes first. Outside metals each face has its own zero, its vacuum level, so a change of binding energy between faces includes that of their potentials, and spectra wouldn't show it as it stands. Members can differ in their site and coverage, and their own records have the known errors."], "members": [{"member": "bare Ru(0001)", "note": "2p3/2 of Si in Cl3Si, bonded to 3 Cl, and to 2 Ru of the surface; its sort is unchecked against measurements", "r²SCAN": 101.39, "RPBE": 101.32, "PBEsol": 101.34}, {"member": "Ru(0001), with a quarter layer of O in hcp hollows (2×2)", "note": "2p3/2 of Si in Cl2Si, bonded to 2 Cl, and to O and Ru of the surface; its sort is unchecked against measurements", "r²SCAN": 100.8, "RPBE": 100.77, "PBEsol": 100.81}], "agreement": {"margin": 0.1, "all methods": {"on_each_member's_sign": {"agree": 2, "disagree": 0}, "on_each_pair's_order": {"agree": 1, "disagree": 0}}, "RPBE against r²SCAN": {"on_each_member's_sign": {"agree": 2, "disagree": 0}, "on_each_pair's_order": {"agree": 1, "disagree": 0}, "mean_difference": -0.05, "mean_absolute_difference_as_percent_of_the_mean_size": 0.0, "mean_absolute_difference_in_changes_between_members_as_percent_of_their_mean_size": 6.8}, "PBEsol against r²SCAN": {"on_each_member's_sign": {"agree": 2, "disagree": 0}, "on_each_pair's_order": {"agree": 1, "disagree": 0}, "mean_difference": -0.02, "mean_absolute_difference_as_percent_of_the_mean_size": 0.0, "mean_absolute_difference_in_changes_between_members_as_percent_of_their_mean_size": 10.2}}}, {"quantity": "shift from free SiCl4's Si bonded to 4 Cl, in eV", "methods_and_checks": ["Plane-wave PAW DFT in VASP 6.6.1, as the difference of total energies with and without a core hole, corrected on a surface for the hole's periodic images. Each functional takes the same structure, which r²SCAN+rVV10 in our DFT code relaxed, mostly from a learned potential's proposal. Each element's binding energies are tied to one measured line, so the functionals' agreement on their size shows little, and it's their changes between members that test them. The runs have a frozen core, and on our test molecules r²SCAN's 2p shifts of Al, Si, P and S were on average 6 to 7% larger than all-electron PySCF's, by up to 0.6 eV, and some metals' were off by as large a share or more. A small shift whose initial- and final-state parts nearly cancel can be off by a larger one. A member with unlike atoms of an element gives the sort that its note names. Unless the quantity names an element, that atom can be of another element from one member to the next, as the one that binds comes first. Outside metals each face has its own zero, its vacuum level, so a change of binding energy between faces includes that of their potentials, and spectra wouldn't show it as it stands. Members can differ in their site and coverage, and their own records have the known errors."], "members": [{"member": "bare Ru(0001)", "note": "2p3/2 of Si in Cl3Si, bonded to 3 Cl, and to 2 Ru of the surface; counted from free SiCl4's Si bonded to 4 Cl; its sort is unchecked against measurements", "r²SCAN": -3.77, "RPBE": -3.73, "PBEsol": -3.47}, {"member": "Ru(0001), with a quarter layer of O in hcp hollows (2×2)", "note": "2p3/2 of Si in Cl2Si, bonded to 2 Cl, and to O and Ru of the surface; counted from free SiCl4's Si bonded to 4 Cl; its sort is unchecked against measurements", "r²SCAN": -4.19, "RPBE": -4.12, "PBEsol": -3.87}], "agreement": {"margin": 0.1, "all methods": {"on_each_member's_sign": {"agree": 2, "disagree": 0}, "on_each_pair's_order": {"agree": 1, "disagree": 0}}, "RPBE against r²SCAN": {"on_each_member's_sign": {"agree": 2, "disagree": 0}, "on_each_pair's_order": {"agree": 1, "disagree": 0}, "mean_difference": 0.055, "mean_absolute_difference_as_percent_of_the_mean_size": 1.4, "mean_absolute_difference_in_changes_between_members_as_percent_of_their_mean_size": 7.1}, "PBEsol against r²SCAN": {"on_each_member's_sign": {"agree": 2, "disagree": 0}, "on_each_pair's_order": {"agree": 1, "disagree": 0}, "mean_difference": 0.31, "mean_absolute_difference_as_percent_of_the_mean_size": 7.8, "mean_absolute_difference_in_changes_between_members_as_percent_of_their_mean_size": 4.8}}}, {"quantity": "Cl 2p3/2 binding energy from the Fermi level, in eV", "methods_and_checks": ["Plane-wave PAW DFT in VASP 6.6.1, as the difference of total energies with and without a core hole, corrected on a surface for the hole's periodic images. Each functional takes the same structure, which r²SCAN+rVV10 in our DFT code relaxed, mostly from a learned potential's proposal. Each element's binding energies are tied to one measured line, so the functionals' agreement on their size shows little, and it's their changes between members that test them. The runs have a frozen core, and on our test molecules r²SCAN's 2p shifts of Al, Si, P and S were on average 6 to 7% larger than all-electron PySCF's, by up to 0.6 eV, and some metals' were off by as large a share or more. A small shift whose initial- and final-state parts nearly cancel can be off by a larger one. A member with unlike atoms of an element gives the sort that its note names. Unless the quantity names an element, that atom can be of another element from one member to the next, as the one that binds comes first. Outside metals each face has its own zero, its vacuum level, so a change of binding energy between faces includes that of their potentials, and spectra wouldn't show it as it stands. Members can differ in their site and coverage, and their own records have the known errors."], "members": [{"member": "bare Ru(0001)", "note": "2p3/2 of Cl, bonded to 3 Ru of the surface; its sort is unchecked against measurements", "r²SCAN": 198.8, "RPBE": 198.87, "PBEsol": 198.93}, {"member": "Ru(0001), with a quarter layer of O in hcp hollows (2×2)", "note": "2p3/2 of Cl, bonded to 3 Ru of the surface; its sort is unchecked against measurements", "r²SCAN": 198.42, "RPBE": 198.52, "PBEsol": 198.59}], "agreement": {"margin": 0.1, "all methods": {"on_each_member's_sign": {"agree": 2, "disagree": 0}, "on_each_pair's_order": {"agree": 1, "disagree": 0}}, "RPBE against r²SCAN": {"on_each_member's_sign": {"agree": 2, "disagree": 0}, "on_each_pair's_order": {"agree": 1, "disagree": 0}, "mean_difference": 0.085, "mean_absolute_difference_as_percent_of_the_mean_size": 0.0, "mean_absolute_difference_in_changes_between_members_as_percent_of_their_mean_size": 7.9}, "PBEsol against r²SCAN": {"on_each_member's_sign": {"agree": 2, "disagree": 0}, "on_each_pair's_order": {"agree": 1, "disagree": 0}, "mean_difference": 0.15, "mean_absolute_difference_as_percent_of_the_mean_size": 0.1, "mean_absolute_difference_in_changes_between_members_as_percent_of_their_mean_size": 10.5}}}, {"quantity": "shift from free SiCl4's Cl bonded to Si, in eV", "methods_and_checks": ["Plane-wave PAW DFT in VASP 6.6.1, as the difference of total energies with and without a core hole, corrected on a surface for the hole's periodic images. Each functional takes the same structure, which r²SCAN+rVV10 in our DFT code relaxed, mostly from a learned potential's proposal. Each element's binding energies are tied to one measured line, so the functionals' agreement on their size shows little, and it's their changes between members that test them. The runs have a frozen core, and on our test molecules r²SCAN's 2p shifts of Al, Si, P and S were on average 6 to 7% larger than all-electron PySCF's, by up to 0.6 eV, and some metals' were off by as large a share or more. A small shift whose initial- and final-state parts nearly cancel can be off by a larger one. A member with unlike atoms of an element gives the sort that its note names. Unless the quantity names an element, that atom can be of another element from one member to the next, as the one that binds comes first. Outside metals each face has its own zero, its vacuum level, so a change of binding energy between faces includes that of their potentials, and spectra wouldn't show it as it stands. Members can differ in their site and coverage, and their own records have the known errors."], "members": [{"member": "bare Ru(0001)", "note": "2p3/2 of Cl, bonded to 3 Ru of the surface; counted from free SiCl4's Cl bonded to Si; its sort is unchecked against measurements", "r²SCAN": -2.87, "RPBE": -2.87, "PBEsol": -2.59}, {"member": "Ru(0001), with a quarter layer of O in hcp hollows (2×2)", "note": "2p3/2 of Cl, bonded to 3 Ru of the surface; counted from free SiCl4's Cl bonded to Si; its sort is unchecked against measurements", "r²SCAN": -3.08, "RPBE": -3.07, "PBEsol": -2.8}], "agreement": {"margin": 0.1, "all methods": {"on_each_member's_sign": {"agree": 2, "disagree": 0}, "on_each_pair's_order": {"agree": 1, "disagree": 0}}, "RPBE against r²SCAN": {"on_each_member's_sign": {"agree": 2, "disagree": 0}, "on_each_pair's_order": {"agree": 1, "disagree": 0}, "mean_difference": 0.005, "mean_absolute_difference_as_percent_of_the_mean_size": 0.2, "mean_absolute_difference_in_changes_between_members_as_percent_of_their_mean_size": 4.8}, "PBEsol against r²SCAN": {"on_each_member's_sign": {"agree": 2, "disagree": 0}, "on_each_pair's_order": {"agree": 1, "disagree": 0}, "mean_difference": 0.28, "mean_absolute_difference_as_percent_of_the_mean_size": 9.4, "mean_absolute_difference_in_changes_between_members_as_percent_of_their_mean_size": 0.0}}}, {"quantity": "shift from the substrate's own line, of a surface atom that the species has changed, in eV", "methods_and_checks": ["Plane-wave PAW DFT in VASP 6.6.1, as the difference of total energies with and without a core hole, corrected on a surface for the hole's periodic images. Each functional takes the same structure, which r²SCAN+rVV10 in our DFT code relaxed, mostly from a learned potential's proposal. Each element's binding energies are tied to one measured line, so the functionals' agreement on their size shows little, and it's their changes between members that test them. The runs have a frozen core, and on our test molecules r²SCAN's 2p shifts of Al, Si, P and S were on average 6 to 7% larger than all-electron PySCF's, by up to 0.6 eV, and some metals' were off by as large a share or more. A small shift whose initial- and final-state parts nearly cancel can be off by a larger one. A member with unlike atoms of an element gives the sort that its note names. Unless the quantity names an element, that atom can be of another element from one member to the next, as the one that binds comes first. Outside metals each face has its own zero, its vacuum level, so a change of binding energy between faces includes that of their potentials, and spectra wouldn't show it as it stands. Members can differ in their site and coverage, and their own records have the known errors."], "members": [{"member": "bare Ru(0001)", "note": "3d5/2 of surface Ru bonded to 9 Ru, and to Si of the species; its sort is unchecked against measurements", "r²SCAN": -0.38, "RPBE": -0.37, "PBEsol": -0.38}, {"member": "Ru(0001), with a quarter layer of O in hcp hollows (2×2)", "note": "3d5/2 of surface Ru bonded to 9 Ru, and to Si of the species; its sort is unchecked against measurements", "r²SCAN": -0.3, "RPBE": -0.29, "PBEsol": -0.31}], "agreement": {"margin": 0.1, "all methods": {"on_each_member's_sign": {"agree": 2, "disagree": 0}, "on_each_pair's_order": {"agree": 0, "disagree": 0, "too_close_to_tell": 1}}, "RPBE against r²SCAN": {"on_each_member's_sign": {"agree": 2, "disagree": 0}, "on_each_pair's_order": {"agree": 0, "disagree": 0, "too_close_to_tell": 1}, "mean_difference": 0.01, "mean_absolute_difference_as_percent_of_the_mean_size": 2.9, "mean_absolute_difference_in_changes_between_members_as_percent_of_their_mean_size": null}, "PBEsol against r²SCAN": {"on_each_member's_sign": {"agree": 2, "disagree": 0}, "on_each_pair's_order": {"agree": 0, "disagree": 0, "too_close_to_tell": 1}, "mean_difference": -0.005, "mean_absolute_difference_as_percent_of_the_mean_size": 1.5, "mean_absolute_difference_in_changes_between_members_as_percent_of_their_mean_size": null}}}]}